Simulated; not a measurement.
{"formula": "HfTiO4", "space_group": "P2/c", "property": "Seebeck coefficient against doping and temperature", "of": {"carriers": "electrons"}, "method": {"name": "Boltzmann equation at a constant relaxation time, on r²SCAN's bands with spin–orbit coupling", "program": "The DFT code and BoltzTraP2 26.3.1"}, "notes": ["BoltzTraP2 interpolated the bands from 273 k-points that symmetry leaves distinct, and misses further points near the edges by about 1 meV.", "Each mass is that of one parabolic band with as many electrons and the same conductivity or Seebeck coefficient.", "The values without an axis are for grains of all orientations side by side. In so low a symmetry the axes are the conductivity's principal ones, which are found anew at each doping and temperature.", "While one sign of carrier conducts, the coefficient depends on how the relaxation time changes with energy, and not on its length. The second set of values has scattering in proportion to the density of states, which in doped crystals missed measurements by more, nearly always falling short, and sometimes had the wrong sign.", "Doping only moves the Fermi level in the static crystal's bands, which is crude at 10²¹ per cm³. Phonon drag and polarons are left out, and whether the crystal can be so doped or so heated isn't calculated.", "The remaining notes are on the crystal's structure and ground state.", "In a wide-gap oxide of Ti, V, Nb, Ta, Mo or W, the gap in r²SCAN is typically 0 to 15% below the measured edge of absorption, by our tests."], "caution": "Some of these results are doubtful; see the notes after them.", "structure": {"cell": {"a": 4.884, "b": 5.163, "c": 5.021, "beta": 97}, "sites": [["Hf", "2e", 0, 0.2369, 0.25], ["Ti", "2f", 0.5, 0.6971, 0.25], ["O", "4g", 0.2377, 0.0764, 0.5902], ["O", "4g", 0.2544, 0.4355, 0.9944]], "relaxed_in": "r²SCAN", "starting_structure": "a calculated one from the Alexandria database"}, "values": {"net_doping_per_cm3": [1e+18, 1e+19, 1e+20, 1e+21], "seebeck_coefficient_microvolt_per_K": {"300 K": [-710, -512, -316, -143], "600 K": [-801, -602, -405, -212], "900 K": [-841, -643, -445, -248]}, "seebeck_coefficient_with_scattering_by_density_of_states_microvolt_per_K": {"300 K": [-641, -443, -248, -78], "600 K": [-737, -539, -342, -154], "900 K": [-792, -593, -395, -202]}, "seebeck_coefficient_by_axis_microvolt_per_K": {"best conducting": {"300 K": [-710, -512, -316, -142], "600 K": [-797, -598, -401, -208], "900 K": [-832, -634, -436, -238]}, "second": {"300 K": [-725, -527, -331, -159], "600 K": [-820, -622, -424, -231], "900 K": [-862, -664, -465, -269]}, "third": {"300 K": [-690, -492, -296, -118], "600 K": [-776, -577, -380, -188], "900 K": [-826, -628, -430, -235]}}, "conductivity_over_relaxation_time_1e18_per_ohm_m_s": {"300 K": [0.0088, 0.088, 0.87, 7.6], "600 K": [0.0064, 0.064, 0.63, 5.8], "900 K": [0.0048, 0.048, 0.48, 4.5]}, "conductivity_over_relaxation_time_by_axis_1e18_per_ohm_m_s": {"best conducting": {"300 K": [0.015, 0.15, 1.4, 13], "600 K": [0.011, 0.11, 1.0, 9.6], "900 K": [0.0077, 0.077, 0.76, 7.2]}, "second": {"300 K": [0.0069, 0.069, 0.69, 6.5], "600 K": [0.0058, 0.058, 0.57, 5.5], "900 K": [0.0048, 0.048, 0.47, 4.6]}, "third": {"300 K": [0.0047, 0.047, 0.46, 3.6], "600 K": [0.0028, 0.028, 0.28, 2.4], "900 K": [0.0019, 0.019, 0.19, 1.7]}}, "fermi_level_above_the_conduction_band_bottom_eV": {"300 K": [-0.15, -0.09, -0.03, 0.05], "600 K": [-0.36, -0.25, -0.12, 0.0], "900 K": [-0.6, -0.42, -0.25, -0.06]}, "conductivity_mass_in_electron_masses": {"300 K": [3.2, 3.2, 3.3, 3.7], "600 K": [4.4, 4.4, 4.5, 4.8], "900 K": [5.9, 5.9, 5.9, 6.3]}, "seebeck_mass_in_electron_masses": {"300 K": [5.4, 5.4, 5.4, 5.7], "600 K": [5.4, 5.4, 5.4, 5.3], "900 K": [4.9, 4.9, 4.9, 4.8]}, "highest_power_factor_over_relaxation_time_1e10_W_per_m_K2_s": {"300 K": 16, "600 K": 26, "900 K": 28}, "doping_at_that_power_factor_per_cm3": {"300 K": 1e+21, "600 K": 1e+21, "900 K": 1e+21}, "seebeck_coefficient_at_that_power_factor_microvolt_per_K": {"300 K": -143, "600 K": -212, "900 K": -248}, "gap_of_these_bands_eV": 3.53}, "ground_state": {"method": "r²SCAN", "program": "dft", "energy_above_hull_meV_per_atom": 17, "magnetic_order": "none"}, "notes_on_the_results": {"notes": ["The bands have a gap of 3.53 eV, against a gap of 3.54 eV without spin–orbit coupling.", "Within 0.3 eV of their bottom, the conduction bands have minima at a point near k = (0.4, 0.5, 0.39) (2 valleys) and at Γ (one valley, 0.27 eV higher). Here k is in the reciprocal axes of the conventional cell. Valleys with a barrier of under 15 meV between them count as one.", "The highest power factor is sought among the dopings of 10¹⁷ to 10²¹ per cm³ that give the coefficient the carriers' own sign, and leave the Fermi level within 0.5 eV of the gap. At 300, 600 and 900 K it is still rising at one of those limits."], "on_the_method": {"known_error": "In our only tests with gaps over 1 eV in r²SCAN, on three oxides and TiCoSb, whose gaps reach 2.2 eV, it fell short of all 14 measured coefficients, typically by a third."}}, "run_times": {"this_property": ["r²SCAN+SOC single point with band energies, 3 runs (12 atoms, 90 k-points): from 12 s (bands at 29 k-points) to 34 s (bands at 191 k-points) on 16 vCPUs (AMD EPYC), summing to 68 s.", "BoltzTraP2, band interpolation and Boltzmann transport (12 atoms, 14 bands, 273 irreducible k-points): 8 s on 4 vCPUs (AMD EPYC).", "BoltzTraP2, band interpolation and search for valleys (12 atoms, 14 bands, 273 irreducible k-points): 5 s on 4 vCPUs (AMD EPYC).", "Together these used 19 vCPU-minutes."]}}